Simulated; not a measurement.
{"formula": "Mg6SnO8", "space_group": "Fm-3m", "property": "point defect", "of": {"defect": "N on O's site", "site": ["O", "24e", 0.2391, 0, 0]}, "method": {"name": "HSE06 supercell at one k-point, with the atoms held where r²SCAN left them after a search in PBEsol, and corrected for its size", "program": "VASP 6.6.1, with our DFT code for the band gap and the permittivities, and pydefect 0.10.1 for the correction"}, "notes": ["VASP then ran HSE06 on four of the defect's structures and on the perfect cell, with the atoms held. Those are the states that were stable in r²SCAN or might become so, and the hybrid hasn't tested any other charge. The valence-band top is the perfect cell's highest level, moved by r²SCAN's step from its k-point to the true top, and the gap of 5.6 eV is HSE06's by our DFT code. These values leave out spin–orbit coupling, which hardly changes the ground state's gap.", "Each charge's spin was chosen at a k-point that splits degenerate levels, and in PBEsol unless another came close there, so a higher one may be the true one. Only the nearest neighbours are listed, so longer bonds may be left out.", "The remaining notes are on the crystal's structure and ground state.", "The gap in r²SCAN is typically 20 to 30% too narrow, by our tests."], "caution": "Some of these results are doubtful; see the notes after them.", "values": {"host_band_gap_eV": 5.57, "transition_levels": [{"charges": "+1/0", "above_valence_band_eV": 1.11, "below_conduction_band_eV": 4.46}, {"charges": "0/-1", "above_valence_band_eV": 2.33, "below_conduction_band_eV": 3.24}]}, "structure": {"cell": {"a": 8.537}, "sites": [["Mg", "24d", 0, 0.25, 0.25], ["Sn", "4a", 0, 0, 0], ["O", "8c", 0.25, 0.25, 0.25], ["O", "24e", 0.2391, 0, 0]], "relaxed_in": "r²SCAN", "starting_structure": "a guess, made by putting other elements into a known structure and scaling its cell"}, "ground_state": {"method": "r²SCAN", "program": "our DFT code", "energy_above_hull_meV_per_atom": 64, "magnetic_order": "none"}, "notes_on_the_results": {"notes": ["The perfect crystal gains by a distortion that a defect or a carrier set off in another calculation, so it is probably unstable at 0 K, and these numbers are for the undistorted form.", "Charges from +3 to −1 were calculated, in a supercell of 90 atoms whose images lie 10.5 Å apart. There, at one mean-value k-point, away from Γ, VASP relaxed 20 defect structures with PBEsol, and then, with r²SCAN, the best at each charge that the defect held. A relaxation stops, often at its first step in the second functional, once it is predicted to gain under 4 meV more in the first or 8 meV in the second, and that gain is counted. One that runs out of steps may have up to 50 meV left. The size correction (after Kumagai and Oba) uses a static permittivity of 9.7. Of two sites it is on the one that is lowest at a charge of −1, by 0.13 eV in PBEsol. Its other charges were started only there, and on another site its levels may differ.", "As the Fermi level rises through the gap, the defect's charge goes from +1 to 0, then −1. (+1/0) lies 1.11 eV above the valence-band top and 4.46 eV below the conduction-band bottom. (0/−1) lies 2.33 eV above the valence-band top and 3.24 eV below the conduction-band bottom.", "Counting from the valence-band top, the study from r²SCAN's energies, in the same gap, has (+2/+1) at 0.31 eV; (+1/0) at 1.23 eV; (0/−1) at 2.47 eV.", "At a charge of −1, it has 1 Sn at 2.01 Å and 4 Mg at 2.09 Å, where O had 1 Sn at 2.04 Å and 4 Mg at 2.14 Å. At a charge of 0, with one unpaired electron and 61% of the atoms' spin on one N, it has 1 Sn at 2.12 Å and 4 Mg at 2.16 Å, where O had 1 Sn at 2.04 Å and 4 Mg at 2.14 Å. At a charge of +1, with two unpaired electrons and 71% of the atoms' spin on one N, it has 1 Sn at 2.23 Å and 4 Mg at 2.26 Å, where O had 1 Sn at 2.04 Å and 4 Mg at 2.14 Å.", "At a charge of +2, HSE06 leaves a force of 1.0 eV/Å, net of any in the perfect cell, on an atom of a localised state that misses being stable by 0.10 eV, so that state might gain up to some tenths of an eV by relaxing.", "HSE06 often makes so wide a gap too narrow, by a few tenths of an eV or, in the widest, by over 2 eV, so levels may lie further from one edge or both than is given, and one just inside the true gap may be missed."], "on_the_method": {"known_error": "Only two deep acceptors' levels were checked, which were 0.06 and 0.13 eV deeper than measured."}}, "run_times": {"this_property": ["Our DFT code, HSE06 single point with band energies (15 atoms, 3×3×3 k-mesh, bands at 1 k-point): 12 s on 16 vCPUs (AMD EPYC).", "Our DFT code, r²SCAN single point with band energies (15 atoms, 5×5×5 k-mesh, bands at 4 k-points): 4 s on 4 vCPUs (AMD EPYC).", "Our DFT code, r²SCAN DFPT Γ-point phonons, permittivity and Born charges with their ground state (15 atoms, 4×4×4 k-mesh, further k-points of its own for the field's response): 16 s on 16 vCPUs (AMD EPYC).", "pydefect, finite-size charge corrections, 25 runs: 2 to 5 s each on 4 vCPUs (AMD EPYC), summing to 56 s.", "Its runs, timed or not, include those on the perfect crystal, and the semilocal search for the defect's structures."]}}